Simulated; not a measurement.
{"formula": "Y3Rh4In4", "space_group": "Immm", "property": "orbital make-up of the electronic states", "method": {"name": "r²SCAN, with Löwdin's projections of the states", "program": "our DFT code", "known_error": "In our tests on 61 crystals, our DFT code and VASP agreed within 0.05 eV on a centre and 1 point on a share nine times in ten, but another choice of orbitals often changes a share by 10 to 60% of itself, and typically moves a centre by 0.1 eV, or by 0.3 for an early metal's d and 0.7 for a metal's p."}, "notes": ["Our DFT code projects the states on free atoms' orbitals, made orthogonal by Löwdin's method, and our own script averages over energy, so counts and shares are approximate.", "A shell's centre is the mean energy of the middle 80% of its filled states, over all its element's atoms, and its marks are the means around their 10% and 90% points. Its count includes its share of the bonds, so a formally empty shell has one too.", "Energies are from the Fermi level, and states are counted down to −12 eV, or −17 for Y 4d, In 5s and In 5p. A shell may have gaps between its marks, so its centre is a mean and needn't be a level. Weight in a distant band can pull a mark far out, and the centre too.", "Densities of states are of both spins, and are converged to about 5%, except beside narrow peaks and in dips. Those at the Fermi level are averaged over about 0.1 eV, so beside a steep edge they take in its tail.", "The rest of the states lies in shells that aren't named, such as most elements' outer s, or in no orbital, as between the atoms. Most metals' empty p shells aren't projected on, so their neighbours' counts and shares take in part of that weight.", "The d shell of Y is wide enough to take in part of the neighbours' states, so its weight in the filled states and at the Fermi level can be too high.", "These states are calculated without spin–orbit coupling, which would split In 5p."], "structure": {"cell": {"a": 4.078, "b": 7.898, "c": 14.382}, "sites": [["Y", "2a", 0, 0, 0], ["Y", "4j", 0.5, 0, 0.3817], ["Rh", "4h", 0, 0.1741, 0.5], ["Rh", "4i", 0, 0, 0.2318], ["In", "8l", 0, 0.3063, 0.3313]], "relaxed_in": "r²SCAN", "starting_structure": "a calculated one from the Alexandria database"}, "values": {"filled_shells": {"Y 4d": {"electrons_per_atom": 1.9, "centre_eV": -2.44, "lower_mark_eV": -5.4, "upper_mark_eV": -0.5}, "Rh 4d": {"electrons_per_atom": 8.5, "centre_eV": -2.25, "lower_mark_eV": -3.5, "upper_mark_eV": -1.1}, "In 5s": {"electrons_per_atom": 1.1, "centre_eV": -6.17, "lower_mark_eV": -8.2, "upper_mark_eV": -2.3}, "In 5p": {"electrons_per_atom": 2.1, "centre_eV": -3.02, "lower_mark_eV": -6.3, "upper_mark_eV": -0.6}}, "states_at_the_fermi_level_per_eV_per_atom": 0.5, "mean_states_per_eV_per_atom_in_ranges_from_the_fermi_level": {"−1.5 to 0 eV": 0.69, "−0.3 to 0 eV": 0.48, "0 to 0.3 eV": 0.56, "0 to 1.5 eV": 0.61}, "shares_at_the_fermi_level_percent": {"Y 4d": 30, "Rh 4d": 30, "In 5p": 25, "In 5s": 4, "the rest": 10}, "states_at_the_fermi_level_per_eV_per_atom_of_its_element": {"Y 4d": 0.56, "Rh 4d": 0.41, "In 5s": 0.053, "In 5p": 0.35}}, "ground_state": {"method": "r²SCAN", "program": "our DFT code", "energy_above_hull_meV_per_atom": 98, "magnetic_order": "none"}, "notes_on_the_results": {"notes": ["Within 1.5 eV of the Fermi level the density of states, per eV and atom and averaged over about 0.1 eV, is highest (1.37) at the lower end of that range. Within 1.5 eV of the Fermi level it is lowest (0.43) at −0.65 eV."]}, "run_times": {"this_property": ["Our DFT code, r²SCAN single point with density of states (11 atoms, 9×9×9 k-mesh, 17×17×17 k-mesh for the density of states): 58 s on 16 vCPUs (AMD EPYC)."]}}